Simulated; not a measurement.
{"formula": "CuCoF6", "space_group": "P-1", "property": "band gap", "method": {"name": "HSE06, without phonons or spin–orbit coupling", "program": "dft", "known_error": "In our tests on 44 magnetic insulators of 3d metals, HSE06 missed the measured gap, mostly an edge of absorption, by 0.7 eV on average, and was usually too wide."}, "notes": ["The least direct gap is taken within one spin.", "HSE06's band edges were sought on its k-mesh, at points where the ground state's bands lie at or near their edges, and where its own levels pointed to a narrower gap. So a place that symmetry doesn't fix is usually taken from those bands, and is only rough.", "Excitations within a partly filled d shell can absorb light far below this gap.", "Coordinates of k are in the reciprocal axes of the conventional cell.", "The remaining notes are on the crystal's structure and ground state.", "r²SCAN+U can choose the wrong magnetic order, or give one to a crystal that really has none.", "With a U, an order of the d orbitals can distort a crystal far more than it really does."], "structure": {"cell": {"a": 4.876, "b": 4.908, "c": 5.215, "alpha": 62.58, "beta": 62.31, "gamma": 60.71}, "sites": [["Cu", "1a", 0, 0, 0], ["Co", "1h", 0.5, 0.5, 0.5], ["F", "2i", 0.121, 0.7517, 0.7532], ["F", "2i", 0.2527, 0.6331, 0.2448], ["F", "2i", 0.3725, 0.1286, 0.7477]], "relaxed_in": "r²SCAN+U (U = 2.3 eV on Co)", "starting_structure": "a calculated one from the Alexandria database"}, "values": {"band_gap_eV": 3.19, "gap_type": "between opposite spins", "valence_top_at": "near k = (0.4, 0.4, 0.75)", "conduction_bottom_at": "zone-boundary point k = (0.5, 0, 0.5)", "least_direct_gap_eV": 3.4, "least_direct_gap_at": "zone-boundary point k = (0, 0.5, 0)", "sizes_of_the_largest_moments_within_atomic_spheres_μB": {"Co": 3.18, "Cu": 1.29}}, "ground_state": {"method": "r²SCAN+U", "program": "dft", "energy_above_hull_meV_per_atom": 1, "band_gap_eV": 1.54, "magnetic_order": "ferrimagnetic"}, "notes_on_the_results": {"notes": ["The valence top is in the minority spin, and the conduction bottom in the other.", "The remaining notes are on the crystal's structure and ground state.", "The crystal's relaxation began in space group R-3 with 8 atoms in the primitive cell, and didn't keep that symmetry."]}, "run_times": {"this_property": ["HSE06 single point with band energies (8 atoms, 100 k-points, bands at 11 k-points, spin-polarised): 41 s on 16 vCPUs (AMD EPYC)."]}}